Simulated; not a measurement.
{"formula": "YNi3Sn2", "space_group": "P-62m", "property": "plasma frequency and Fermi velocity", "method": {"name": "r²SCAN", "program": "The DFT code and BoltzTraP2 26.3.1", "known_error": "In our tests on 28 metals, its plasma frequencies missed the measured ones by 13% in the median and were mostly too high, most of all in the magnets Fe and FeSn, at 1.7 and 2.6 times the measured."}, "notes": ["BoltzTraP2 interpolated the bands from 168 irreducible k-points. The sums over the Fermi surface are at 300 K, without spin–orbit coupling. The plasma frequency is Drude's, unscreened. All electrons are taken to have one mean free path λ, which isn't calculated. Correlations that make electrons heavier are left out."], "values": {"plasma_frequency_eV": 2.6, "rms_fermi_velocity_1e5_m_per_s": 2.68, "resistivity_times_mean_free_path_1e-16_ohm_m2": 21.1, "lowest_plasma_frequency_eV": 1.84, "highest_plasma_frequency_eV": 3.67, "resistivity_times_mean_free_path_along_best_axis_1e-16_ohm_m2": 11.1, "resistivity_times_mean_free_path_along_worst_axis_1e-16_ohm_m2": 38.4}, "structure": {"cell": {"a": 9.219, "c": 4.221}, "sites": [["Y", "1a", 0, 0, 0], ["Y", "2d", "1/3", "2/3", 0.5], ["Ni", "3g", 0.2917, 0, 0.5], ["Ni", "6j", 0.1659, 0.7911, 0], ["Sn", "3f", 0.468, 0, 0], ["Sn", "3g", 0.7424, 0, 0.5]], "relaxed_in": "r²SCAN", "starting_structure": "a calculated one from the Materials Project"}, "ground_state": {"method": "r²SCAN", "program": "dft", "energy_above_hull_meV_per_atom": 7, "magnetic_order": "none"}, "notes_on_the_results": {"notes": ["The plasma frequency is 1.84 eV in the ab plane and 3.67 along c, with a root mean square of 2.60. On their own k-mesh, these sums have 0.62 states per eV and atom at the Fermi level.", "The resistivity times λ is 38.4 × 10⁻¹⁶ Ω m² in the ab plane and 11.1 along c, with a harmonic mean of 21.1."]}, "run_times": {"this_property": ["r²SCAN single point with band energies, 5 runs (18 atoms, 250 k-points): from 16 s (bands at 30 k-points) to 2.1 min (bands at 320 k-points) on 16 vCPUs, summing to 4.4 min.", "BoltzTraP2, band interpolation and Boltzmann transport, 3 runs (18 atoms): from 3 s (10 bands, 30 irreducible k-points) to 4 s (11 bands, 168 irreducible k-points) on 4 vCPUs, summing to 10 s.", "Together these used 71 vCPU-minutes."]}}